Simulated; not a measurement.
{"formula": "V6NiSb", "space_group": "Pm-3", "property": "orbital make-up of the electronic states", "method": {"name": "r²SCAN, with Löwdin's projections of the states", "program": "our DFT code", "known_error": "In our tests on 61 crystals, our DFT code and VASP agreed within 0.05 eV on a centre and 1 point on a share nine times in ten, but another choice of orbitals often changes a share by 10 to 60% of itself, and typically moves a centre by 0.1 eV, or by 0.3 for an early metal's d and 0.7 for a metal's p."}, "notes": ["Our DFT code projects the states on free atoms' orbitals, made orthogonal by Löwdin's method, and our own script averages over energy, so counts and shares are approximate.", "A shell's centre is the mean energy of the middle 80% of its filled states, over all its element's atoms, and its marks are the means around their 10% and 90% points. Its count includes its share of the bonds, so a formally empty shell has one too.", "Energies are from the Fermi level, and states are counted down to −12 eV, or −17 for V 3d, Sb 5s and Sb 5p. A shell may have gaps between its marks, so its centre is a mean and needn't be a level. Weight in a distant band can pull a mark far out, and the centre too.", "Densities of states are of both spins, and are converged to about 5%, except beside narrow peaks and in dips. Those at the Fermi level are averaged over about 0.1 eV, so beside a steep edge they take in its tail.", "The rest of the states lies in shells that aren't named, such as most elements' outer s, or in no orbital, as between the atoms. Most metals' empty p shells aren't projected on, so their neighbours' counts and shares take in part of that weight.", "These states are calculated without spin–orbit coupling, which would split Sb 5p.", "The remaining notes are on the crystal's structure and ground state.", "r²SCAN can give a metal moments that are too large, or that the real one lacks, and can choose the wrong order."], "values": {"filled_shells": {"V 3d": {"electrons_per_atom": 4.0, "centre_eV": -1.65, "lower_mark_eV": -3.8, "upper_mark_eV": -0.4}, "Ni 3d": {"electrons_per_atom": 8.7, "centre_eV": -2.5, "lower_mark_eV": -3.3, "upper_mark_eV": -1.1}, "Sb 5s": {"electrons_per_atom": 1.4, "centre_eV": -11.26, "lower_mark_eV": -11.6, "upper_mark_eV": -7.7}, "Sb 5p": {"electrons_per_atom": 3.7, "centre_eV": -4.76, "lower_mark_eV": -6.2, "upper_mark_eV": -2.1}}, "states_at_the_fermi_level_per_eV_per_atom": 0.81, "mean_states_per_eV_per_atom_in_ranges_from_the_fermi_level": {"−1.5 to 0 eV": 1.25, "−0.3 to 0 eV": 0.97, "0 to 0.3 eV": 0.82, "0 to 1.5 eV": 0.93}, "shares_at_the_fermi_level_percent": {"V 3d": 82, "Ni 3d": 6, "Sb 5p": 2, "the rest": 9}, "states_at_the_fermi_level_per_eV_per_atom_of_its_element": {"V 3d": 0.88, "Ni 3d": 0.42, "Sb 5s": 0.018, "Sb 5p": 0.14}}, "structure": {"cell": {"a": 4.796}, "sites": [["V", "6f", 0.2359, 0, 0.5], ["Ni", "1a", 0, 0, 0], ["Sb", "1b", 0.5, 0.5, 0.5]], "relaxed_in": "r²SCAN", "starting_structure": "a calculated one from the Open Quantum Materials Database"}, "ground_state": {"method": "r²SCAN", "program": "our DFT code", "energy_above_hull_meV_per_atom": 99, "magnetic_order": "ferromagnetic"}, "notes_on_the_results": {"notes": ["Within 1.5 eV of the Fermi level the density of states, per eV and atom and averaged over about 0.1 eV, is highest (1.62) at −1.15 eV. It stays above half of that from −2.68 to −0.03 eV, which reaches beyond those 1.5 eV. Within 1.5 eV of the Fermi level it is lowest (0.75) at +0.10 eV."]}, "run_times": {"this_property": ["Our DFT code, r²SCAN single point with density of states (8 atoms, 8×8×8 k-mesh, 14×14×14 k-mesh for the density of states, spin-polarised): 19 s on 16 vCPUs (AMD EPYC)."]}}